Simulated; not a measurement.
{"formula": "CuZn(OH)3Cl", "space_group": "P2_1/m", "property": "lattice thermal conductivity", "of": {"temperature_K": 300}, "method": {"name": "the phonons' Boltzmann equation with three-phonon, four-phonon and isotope scattering but none by spins, and wave-like tunnelling between branches, on forces from r²SCAN+rVV10", "program": "The DFT code, and phono3py 4.13, with our own scripts for the force constants, the four-phonon rates and the isotopes' scattering", "known_error": "In our test of r²SCAN+rVV10 near 300 K on 14 crystals of layers or chains, and none of molecules, it was typically a factor of 1.4 from the measured value, and mostly too high. None of those was a metal or a magnet, or held hydrogen. Our first tests had four-phonon rates from the quartic constants alone. With this record's method, on r²SCAN's or r²SCAN+rVV10's forces from the DFT code, 68 crystals' conductivities near 300 K lay a median of 12% above their measured values, and missed them by a factor of 1.3 on average. Most of those have no molecular ion."}, "notes": ["The crystal is taken as perfectly ordered, and any mixing of its elements on one kind of site, as in a solid solution, would usually lower the conductivity, and greatly if their masses differ widely.", "The conductivity is a mean over directions, for the perfect lattice as it is at 0 K, whether or not that survives to this temperature.", "The force constants were fitted to the forces in 40 randomly displaced supercells, with Born charges found by perturbation theory with PBEsol+U, on the crystal as relaxed in that, with a U of 7 eV on Cu.", "Across weak bonds the value is the least sure: in three layered crystals, other random supercells moved it by 11 to 24%, and the ratio of the best direction to the worst by up to 37%.", "The forces are those of the antiferromagnetic state that was calculated, at 0 K. Heat that the spins carry is left out, and so is their scattering of phonons. That scattering would lower the lattice's part, above all where the spins are disordered. In our test at 300 K, MnF₂, MnO and MnTe, and NiO and Fe₂O₃ with a U, came out at 0.7 to 1.4 times their measured conductivities, but Cr₂O₃ at 3.4 times.", "The strongest bonds set the cubic forces' share, which says little of a loosely held atom.", "The carriers' medians are weighted by the heat that each mode carries, and that of the free path needn't be the product of the other two. These medians follow whichever modes still carry the heat, so more scattering can raise them.", "The carriers' speed along a direction is only its part that way, and the figures that name no direction are of the mean.", "Branches are counted from the lowest at each wavevector.", "The phonons' mesh has 441 wavevectors, and a listed mode's share of the heat is that of all its equivalent wavevectors together. The modes nearest Γ also stand for the longer waves that the mesh misses, so their shares, and those of the lowest frequencies, depend on the mesh.", "Tunnelling between branches is in the conductivity, and is left out of the shares of the heat and of the medians.", "Hydrogen's zero-point motion is large, and its effect on the force constants is left out. In our test, r²SCAN gave LiH 1.5 times its measured conductivity, and NaH 3 times a pressed pellet's.", "An element's sites are numbered in the order in which the structure lists them.", "The heat capacity and the diffusivity too are the vibrations' alone.", "Wavevectors q are in the reciprocal axes of the conventional cell.", "The remaining notes are on the crystal's structure and ground state.", "Without a U, the gap in r²SCAN+rVV10 of a compound with moments on an open d shell can be several times too narrow.", "r²SCAN+rVV10 can choose the wrong magnetic order, or give one to a crystal that really has none."], "values": {"conductivity_W_per_m_K": 4.1, "conductivity_by_axis_W_per_m_K": {"a": 4.9, "b": 5.5, "c": 1.9}, "isotopically_pure_conductivity_W_per_m_K": 4.1, "conductivity_in_100_nm_grains_W_per_m_K": 2.9, "conductivity_by_axis_within_one_100_nm_grain_W_per_m_K": {"a": 3.4, "b": 4.2, "c": 1.2}, "frequency_below_which_heat_is_carried_in_100_nm_grains_cm-1": {"50%": 62, "90%": 172}, "percent_of_heat_by_the_lowest_three_branches_in_100_nm_grains": 66, "lattice_thermal_diffusivity_mm2_per_s": 1.7, "isochoric_heat_capacity_MJ_per_m3_K": 2.45, "heat_carriers": {"median_free_path_nm": 31, "median_speed_km_per_s": 2.6, "median_lifetime_ps": 11, "percent_of_heat_capacity_that_carries_half_the_heat": 0.89}, "heat_carriers_along_the_best_direction": {"median_speed_km_per_s": 2.3, "median_lifetime_ps": 7.0, "percent_of_heat_capacity_that_carries_half_the_heat": 0.75}, "heat_carriers_along_the_worst_direction": {"median_speed_km_per_s": 1.8, "median_lifetime_ps": 20, "percent_of_heat_capacity_that_carries_half_the_heat": 0.18}, "frequency_below_which_heat_is_carried_cm-1": {"50%": 52, "90%": 154}, "percent_of_heat_by_frequency_cm-1": {"0 to 25": 9, "25 to 50": 39, "50 to 75": 21, "75 to 100": 11, "100 to 125": 4, "125 to 150": 5, "150 to 175": 4, "175 to 200": 1, "200 to 225": 2, "over 225": 4}, "percent_of_heat_by_branch": {"1": 19, "2": 27, "3": 29, "4": 5, "5": 1, "6": 1, "7 to 54": 18}, "modes_that_carry_the_most_heat": [{"branch": 3, "at": "q = (1/9, 0, 0)", "equivalent_wavevectors": 2, "frequency_cm-1": 36, "speed_km_per_s": 5.2, "lifetime_ps": 38, "percent_of_heat": 4.1}, {"branch": 3, "at": "q = (1/9, 1/7, 0)", "equivalent_wavevectors": 4, "frequency_cm-1": 54, "speed_km_per_s": 5.2, "lifetime_ps": 15, "percent_of_heat": 3.1}, {"branch": 3, "at": "q = (0, 1/7, 0)", "equivalent_wavevectors": 2, "frequency_cm-1": 40, "speed_km_per_s": 5.2, "lifetime_ps": 24, "percent_of_heat": 3.0}, {"branch": 3, "at": "q = (0, 1/7, 1/7)", "equivalent_wavevectors": 4, "frequency_cm-1": 48, "speed_km_per_s": 4.4, "lifetime_ps": 15, "percent_of_heat": 2.4}, {"branch": 3, "at": "q = (1/9, 1/7, 1/7)", "equivalent_wavevectors": 4, "frequency_cm-1": 60, "speed_km_per_s": 4.6, "lifetime_ps": 14, "percent_of_heat": 2.1}, {"branch": 2, "at": "q = (1/9, 0, 0)", "equivalent_wavevectors": 2, "frequency_cm-1": 21, "speed_km_per_s": 3.0, "lifetime_ps": 60, "percent_of_heat": 2.1}, {"branch": 2, "at": "q = (0, 1/7, 0)", "equivalent_wavevectors": 2, "frequency_cm-1": 23, "speed_km_per_s": 3.0, "lifetime_ps": 44, "percent_of_heat": 1.9}, {"branch": 2, "at": "q = (1/9, 1/7, 0)", "equivalent_wavevectors": 4, "frequency_cm-1": 30, "speed_km_per_s": 2.9, "lifetime_ps": 28, "percent_of_heat": 1.8}], "heat_capacity_weighted_anharmonic_linewidth_percent_of_frequency": 3.0, "cubic_forces_at_classical_thermal_displacements_percent_of_harmonic": 19, "four_phonon_percent_of_heat_carrying_phonons_scattering": 11, "tunnelling_percent_of_conductivity": 7}, "structure": {"cell": {"a": 5.465, "b": 6.329, "c": 5.662, "beta": 91.62}, "sites": [["Cu", "2a", 0, 0, 0], ["Zn", "2e", 0.4902, 0.25, 0.0259], ["O", "2e", 0.1372, 0.25, 0.8464], ["O", "4f", 0.3213, 0.5169, 0.1554], ["H", "2e", 0.0978, 0.25, 0.6783], ["H", "4f", 0.3095, 0.5477, 0.3228], ["Cl", "2e", 0.7996, 0.25, 0.3582]], "relaxed_in": "r²SCAN+rVV10", "starting_structure": "a calculated one from the Materials Project"}, "ground_state": {"method": "r²SCAN+rVV10", "program": "dft", "energy_above_hull_meV_per_atom": 1, "magnetic_order": "antiferromagnetic"}, "notes_on_the_results": {"notes": ["The isotopes' scattering is by Tamura's formula, with each atom's density of modes from our own sum over 18,518 wavevectors, in place of phono3py's widths.", "The four-phonon rates are our own sum of the golden rule. Beside the quartic constants, their amplitude has the cubic ones in second order, which cancel much of the quartic term where stiff bonds swing.", "Resonances, which the three-phonon rates already count, are subtracted from the four-phonon ones, and a rate that then falls below zero is set to zero.", "The conductivity would be 12% higher without four-phonon scattering, and unchanged in the relaxation-time approximation.", "Our own correction for the longest sound waves, which phono3py's mesh samples poorly, gives 14% of the conductivity.", "The grains' walls are taken to scatter every phonon. The conductivity in grains includes 0.27 W/(m K) of tunnelling, which was calculated again with the walls' scattering added to the modes' widths. The values by axis within one grain include tunnelling.", "Tunnelling isn't calculated again for the mean values without four-phonon scattering and with one isotope of each element, but is held at 0.27 W/(m K).", "By the fitted force constants, the lowest optical mode at Γ is 92 cm⁻¹, moving the atoms mostly along c, with 91% of its kinetic energy on Zn; and the lowest mode of the waves that double the cell, at q = (0, 0, 1/2), is 36 cm⁻¹, moving the atoms mostly along a, with 35% of its kinetic energy on Zn, 32% on Cu, 21% on O (13% on O2) and 11% on Cl. Under 40 cm⁻¹ the fit can be off by tens of cm⁻¹, and can hide a weak instability. A mode can be low because its atoms are heavy, so these shares needn't show which atom is held most loosely.", "A separate calculation of its harmonic spectrum, by frozen waves, found no imaginary mode at its own wavevectors."]}, "run_times": {"this_property": ["Drawing of randomly displaced supercells: 3 s on 4 vCPUs (AMD EPYC).", "r²SCAN+rVV10 single point, 44 runs (spin-polarised): from 18 s (144 atoms, 4 k-points) to 2.4 min (180 atoms, 12 k-points) on 16 vCPUs, summing to 34 min.", "PBEsol+U single point, 2 runs (36 atoms, 24 k-points, spin-polarised): 21 to 23 s each on 4 vCPUs (AMD EPYC).", "PBEsol+U search for the lowest filling of the orbitals (36 atoms, 8 k-points, spin-polarised, light settings): 25 s on 4 vCPUs (AMD EPYC).", "PBEsol+U relaxation, 2 runs (36 atoms, spin-polarised): 19 s (24 k-points, 9 steps) and 24 s (96 k-points, 2 steps) on 16 vCPUs (AMD EPYC).", "PBEsol+U single point with band energies, 2 runs (36 atoms, 96 k-points, spin-polarised): 25 s (bands at 31 k-points) and 35 s (bands at 81 k-points) on 16 vCPUs (AMD EPYC).", "PBEsol+U DFPT permittivity and Born charges with their ground state (36 atoms, 48 k-points, further k-points of its own for the field's response, spin-polarised): 84 s on 16 vCPUs (AMD EPYC).", "phono3py and our own script, phonon Boltzmann transport with three-phonon scattering and randomly sampled four-phonon processes, after a fit of force constants to given forces (18 atoms, 441 three-phonon q-points): 31 min on 16 vCPUs (Intel Xeon).", "Together these used 18 vCPU-hours."]}}